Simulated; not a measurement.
{"formula": "BaMnIrO6", "space_group": "P312", "property": "band gap and magnetic moments under pressure", "method": {"name": "r²SCAN+U (U = 1.7 eV on Mn), from cells of slightly less and more volume with the shape and atoms relaxed, at 0 K", "program": "dft", "known_error": "In our tests of r²SCAN on nine mostly stiff crystals without moments, the gap's dE/d ln V was on average 1.0 eV from the measured one and its dE/dP 7 meV per GPa, though a soft crystal's error per GPa can be many times that, and those tests say nothing of a magnet's slopes."}, "notes": ["The slopes leave out spin–orbit coupling, which can change them.", "The remaining notes are on the crystal's structure and ground state.", "The magnetic orders were compared without spin–orbit coupling, which is strong on Ir, and can change which is lowest.", "r²SCAN+U can choose the wrong magnetic order, or give one to a crystal that really has none."], "caution": "Some of these results are doubtful; see the notes after them.", "structure": {"cell": {"a": 5.111, "c": 5.752}, "sites": [["Ba", "1a", 0, 0, 0], ["Mn", "1d", "1/3", "2/3", 0.5], ["Ir", "1f", "2/3", "1/3", 0.5], ["O", "6l", 0.0043, 0.384, 0.6838]], "relaxed_in": "r²SCAN+U (U = 1.7 eV on Mn)", "starting_structure": "a calculated one from the Alexandria database"}, "values": {"gap_slope_with_pressure_meV_per_GPa": -3.7, "gap_slope_with_log_volume_eV": 0.36, "least_direct_gap_slope_with_log_volume_eV": 0.1, "log_moment_slope_with_log_volume": 0.38, "hydrostatic_bulk_modulus_GPa": 97.8}, "ground_state": {"method": "r²SCAN+U", "program": "dft", "energy_above_hull_meV_per_atom": 0, "band_gap_eV": 0.55, "band_gap_with_spin_orbit_eV": 0.47, "magnetic_order": "antiferromagnetic"}, "notes_on_the_results": {"notes": ["With 2% less and more volume (steps of 0.02 in ln V), and the shape and atoms relaxed, in the same magnetic order, the pressure changes by +2.05 and −1.87 GPa, which is a bulk modulus of 97.8 GPa. Each 1% of volume changes a by 0.21% and c by 0.58%.", "The r²SCAN+U gap changes by −8 meV when squeezed and by +7 meV when stretched, so dE/d ln V is 0.36 eV and dE/dP is −3.7 meV per GPa.", "The least direct gap changes by −3 meV when squeezed and by +1 meV when stretched, so its dE/d ln V is 0.10 eV and its dE/dP is −1.1 meV per GPa. The two sides differ, so that slope is rough.", "The integral of the spin density's size, which is 0.66 μB per atom, changes by −0.77% when squeezed and by +0.76% when stretched, so d ln m/d ln V is 0.38.", "A slope of under 1 eV in the volume is within the method's error, so even its sign is unsure.", "The remaining notes are on the crystal's structure and ground state.", "The crystal has moments on Ir, which has no U, and in our tests on such compounds the gap in r²SCAN+U was typically a third of HSE06's."]}, "run_times": {"this_property": ["r²SCAN+U relaxation in a fixed cell, 5 runs (18 atoms, 256 k-points, spin-polarised): from 25 s (2 steps) to 48 s (4 steps) on 16 vCPUs, summing to 3.0 min.", "r²SCAN+U single point with band energies, 3 runs (18 atoms, 256 k-points, spin-polarised): from 21 s to 25 s (both of those: bands at 32 k-points) on 16 vCPUs, summing to 70 s.", "Together these used 66 vCPU-minutes."]}}